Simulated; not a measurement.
{"material": "amorphous C₅₄H₄₆ at 2.159 g/cm³", "family": "covalent amorphous films", "design": {"base": "C", "second": "H", "second_percent": 46, "third": null, "third_percent": 0, "fourth": null, "fourth_percent": 0, "packing": 92}, "nominal_atomic_percent": {"C": 54.0, "H": 46.0}, "method": "One cell of this glass, which learned potentials quenched from the melt and DFT then relaxed. One cell's values scatter about the glass's. Springs hindered gas molecules from forming while it was hot, and where there is Si they also hinder any O from bonding to C or H. The density is an input. So fast a quench leaves far more dangling bonds than a real film has, and the composition may really crystallise or unmix. VASP then calculated the cells in r²SCAN+rVV10 at one k-point, without spin. A cell counts as relaxed if no force is over 0.15 eV/Å. A learned potential proposes how the ions follow a strain or a field, and directions in which it slides are pinned. That can leave one cell's modulus a fifth too high. The moduli are Voigt's averages, an upper bound. Neighbours are counted within 0.4 Å of the sum of their covalent radii but not across four-membered rings, and their means are over the atoms other than hydrogen. The mean bond length averages each kind of bond's median, and leaves out bonds to hydrogen. The formation energy is from the elements' crystals and molecules, whose runs had their own cutoff and k-meshes, with no correction. The electrons' responses are plain r²SCAN's. The spectrum is of independent electrons on a finer mesh, with the empty bands raised by HSE06's shift. The index is at 633 nm, from ε∞ in a finite field, with that spectrum's dispersion. A defect's absorption can pull a cell's index below √ε∞.", "check_against_measurements": {"summary": "Against measurements on deposited films, at their measured densities, this method's mean error, and its root-mean-square error in a change, were: Young's modulus 15% high and 31% (9 cases, and 4 with no value); index 31% high and 76% (10 cases, and 7 with no value); dielectric constant κ 4% low and 23% (13 cases, and 1 with no value). Over amorphous materials of all sorts, they were 1% high and 2% for 50 bond lengths, and 1% high and 13% for 53 coordination numbers. The index did no better than predicting no change. No formation energy or thermal conductivity was compared.", "properties": {"Young's modulus": {"bar": "missed, with an error in a change of 31%, against a bar of 22% and 143% for predicting no change", "least_change_taken_as_resolved": "37%"}, "dielectric constant κ": {"bar": "missed, with an error in a change of 23%, against a bar of 15% and 40% for predicting no change", "least_change_taken_as_resolved": "27%"}, "mean bond length": {"bar": "missed, with an error in a change of 2.7% among films, against a bar of 2% and 22% for predicting no change", "least_change_taken_as_resolved": "4%"}, "mean coordination number": {"bar": "missed, with an error in a change of 13% (15% among films), against a bar of 10% and 69% for predicting no change", "least_change_taken_as_resolved": "17%"}}, "failed": {"refractive index": "an error in a change of 76%, against a bar of 3.5% and 18% for predicting no change"}}, "atoms_in_the_cell": {"C": 80, "H": 68}, "density_g_per_cm3": 2.159, "youngs_modulus_gpa": 234.931, "mean_coordination": 3.675, "mean_bond_length_angstrom": 1.495, "formation_energy_ev_per_atom": 0.177, "pressure_gpa": 21.206, "bulk_modulus_gpa": 189.544, "shear_modulus_gpa": 90.817, "failures": [], "structure_from_the_learned_potential": {"cubic_cell_side_angstrom": 9.251, "positions_angstrom": {"C": [[0.853, 1.6, 2.232], [0.048, 2.205, 7.11], [4.682, 8.324, 7.389], [1.411, 2.194, 0.127], [0.75, 4.719, 5.404], [2.977, 7.962, 3.205], [2.145, 0.996, 4.5], [4.715, 0.858, 9.004], [4.137, 7.605, 6.196], [0.208, 0.836, 7.834], [4.326, 0.701, 2.196], [1.888, 3.084, 8.385], [6.741, 1.264, 1.195], [2.614, 3.442, 1.674], [1.8, 2.387, 1.436], [4.735, 4.465, 0.968], [0.232, 0.157, 4.246], [5.951, 0.856, 4.792], [4.865, 4.233, 3.674], [7.079, 4.175, 4.681], [3.368, 6.617, 3.725], [8.421, 3.897, 0.284], [6.625, 6.391, 3.481], [7.88, 0.338, 1.587], [3.987, 9.06, 3.369], [1.409, 4.28, 6.466], [1.475, 0.178, 6.884], [3.067, 3.793, 8.609], [6.981, 5.464, 8.227], [6.894, 0.133, 8.116], [0.287, 7.994, 3.876], [0.205, 7.453, 6.262], [1.172, 6.248, 0.018], [6.149, 1.92, 3.725], [5.684, 7.47, 1.393], [6.447, 4.699, 5.924], [1.054, 0.759, 5.517], [0.299, 7.584, 2.468], [2.658, 4.216, 2.909], [2.58, 6.272, 4.987], [0.047, 1.879, 5.698], [8.269, 0.015, 7.627], [4.086, 0.048, 0.864], [0.734, 8.432, 1.309], [5.459, 3.568, 5.893], [1.242, 0.955, 3.479], [5.587, 2.534, 6.937], [8.804, 3.903, 1.765], [2.652, 0.472, 7.773], [1.156, 5.89, 4.658], [7.455, 4.919, 6.973], [3.453, 3.887, 0.636], [6.195, 0.771, 9.122], [5.922, 6.155, 2.147], [4.396, 7.821, 0.713], [0.461, 7.571, 0.086], [7.387, 4.97, 0.121], [7.125, 5.526, 1.443], [3.559, 0.686, 4.506], [6.133, 8.475, 7.267], [4.573, 1.002, 5.32], [1.125, 3.184, 7.288], [7.535, 5.166, 3.69], [1.57, 7.999, 6.51], [4.446, 1.584, 6.651], [4.226, 7.414, 8.526], [7.567, 4.488, 2.368], [4.133, 0.458, 7.64], [9.116, 2.706, 2.617], [2.674, 7.381, 6.006], [4.792, 5.095, 2.33], [0.495, 1.209, 9.207], [3.559, 3.524, 3.844], [6.974, 7.838, 6.432], [8.301, 8.275, 6.688], [5.867, 3.336, 4.332], [0.111, 0.593, 1.25], [5.611, 1.57, 2.287], [3.34, 5.564, 2.626], [0.313, 7.086, 4.853]], "H": [[7.801, 0.121, 2.648], [8.458, 0.497, 4.226], [1.098, 5.669, 3.606], [8.009, 4.018, 7.148], [8.503, 5.561, 3.932], [5.526, 3.735, 0.783], [2.873, 5.972, 1.742], [2.533, 1.446, 8.171], [7.15, 2.25, 1.022], [3.165, 7.311, 8.341], [2.244, 6.351, 0.012], [4.554, 6.593, 6.267], [0.826, 6.642, 2.369], [5.918, 8.26, 2.096], [1.658, 4.26, 3.291], [8.058, 2.931, 9.202], [4.441, 3.943, 5.963], [2.388, 9.055, 8.578], [3.653, 4.237, 7.82], [0.341, 2.687, 5.066], [0.233, 3.14, 3.535], [0.131, 6.535, 6.846], [7.22, 1.917, 3.644], [6.217, 9.13, 4.4], [0.774, 8.113, 8.472], [4.959, 5.231, 0.238], [6.824, 3.695, 2.353], [5.914, 5.624, 5.764], [6.666, 1.017, 5.583], [4.822, 5.059, 4.376], [8.523, 7.327, 2.251], [6.556, 2.059, 6.947], [2.644, 7.851, 2.206], [3.187, 3.517, 4.862], [2.1, 8.232, 3.765], [3.099, 5.402, 5.381], [0.363, 4.614, 1.896], [5.93, 6.557, 4.285], [0.01, 4.103, 8.893], [4.579, 8.007, 5.3], [4.615, 6.42, 8.334], [1.79, 8.62, 1.32], [5.484, 3.023, 7.907], [9.112, 4.248, 5.08], [6.743, 7.118, 5.686], [7.677, 8.649, 1.105], [8.166, 5.598, 6.52], [3.024, 0.174, 0.729], [4.422, 1.896, 9.196], [0.935, 5.566, 0.814], [7.846, 3.468, 4.968], [6.349, 6.328, 8.208], [3.543, 1.451, 2.206], [2.222, 4.888, 6.823], [6.464, 7.528, 0.637], [3.545, 2.203, 6.65], [8.643, 7.402, 9.21], [8.202, 2.216, 2.855], [4.899, 8.555, 3.656], [7.871, 6.315, 1.497], [4.397, 6.696, 4.031], [3.671, 2.496, 3.574], [0.916, 5.746, 8.343], [8.334, 2.566, 7.441], [7.223, 7.298, 3.444], [3.618, 7.268, 1.199], [8.304, 1.558, 5.43], [5.244, 2.52, 1.927]]}}, "structure_relaxed_by_dft": {"cubic_cell_side_angstrom": 9.251, "positions_angstrom": {"C": [[0.843, 1.61, 2.227], [0.038, 2.221, 7.118], [4.689, 8.31, 7.383], [1.437, 2.178, 0.112], [0.734, 4.736, 5.41], [2.985, 7.958, 3.215], [2.147, 0.975, 4.491], [4.718, 0.843, 9.003], [4.142, 7.6, 6.186], [0.223, 0.839, 7.811], [4.319, 0.689, 2.189], [1.911, 3.072, 8.362], [6.73, 1.276, 1.187], [2.6, 3.455, 1.664], [1.808, 2.39, 1.428], [4.74, 4.474, 0.964], [0.194, 0.182, 4.254], [5.961, 0.845, 4.797], [4.85, 4.222, 3.679], [7.073, 4.171, 4.693], [3.364, 6.607, 3.736], [8.419, 3.911, 0.285], [6.622, 6.395, 3.493], [7.881, 0.359, 1.593], [4.006, 9.05, 3.363], [1.408, 4.298, 6.469], [1.473, 0.189, 6.905], [3.097, 3.784, 8.586], [6.985, 5.492, 8.23], [6.897, 0.164, 8.089], [0.249, 8.013, 3.876], [0.221, 7.468, 6.252], [1.184, 6.256, 0.019], [6.144, 1.912, 3.726], [5.691, 7.468, 1.382], [6.45, 4.698, 5.938], [1.07, 0.774, 5.511], [0.298, 7.596, 2.462], [2.649, 4.208, 2.911], [2.566, 6.269, 4.995], [0.072, 1.913, 5.697], [8.271, 0.029, 7.601], [4.084, 0.031, 0.856], [0.726, 8.437, 1.292], [5.443, 3.579, 5.905], [1.219, 0.955, 3.476], [5.584, 2.538, 6.943], [8.798, 3.908, 1.772], [2.671, 0.436, 7.791], [1.143, 5.895, 4.644], [7.463, 4.947, 6.98], [3.457, 3.895, 0.615], [6.203, 0.773, 9.112], [5.921, 6.155, 2.158], [4.396, 7.803, 0.7], [0.444, 7.567, 0.075], [7.387, 4.988, 0.124], [7.119, 5.528, 1.455], [3.568, 0.684, 4.5], [6.137, 8.482, 7.251], [4.575, 0.997, 5.32], [1.112, 3.212, 7.298], [7.531, 5.168, 3.698], [1.572, 8.013, 6.512], [4.447, 1.582, 6.657], [4.234, 7.387, 8.513], [7.565, 4.486, 2.374], [4.149, 0.442, 7.639], [9.112, 2.707, 2.62], [2.673, 7.386, 6.007], [4.785, 5.089, 2.337], [0.5, 1.21, 9.194], [3.552, 3.5, 3.838], [6.98, 7.811, 6.448], [8.305, 8.271, 6.682], [5.858, 3.332, 4.347], [0.108, 0.604, 1.241], [5.595, 1.575, 2.282], [3.327, 5.555, 2.637], [0.304, 7.095, 4.838]], "H": [[7.822, 0.188, 2.665], [8.408, 0.514, 4.257], [1.083, 5.666, 3.592], [8.045, 4.063, 7.162], [8.503, 5.559, 3.936], [5.534, 3.748, 0.775], [2.85, 5.962, 1.753], [2.567, 1.374, 8.261], [7.132, 2.269, 1.014], [3.176, 7.256, 8.318], [2.255, 6.389, 0.094], [4.546, 6.578, 6.259], [0.847, 6.664, 2.371], [5.916, 8.271, 2.076], [1.648, 4.23, 3.297], [8.051, 2.95, 9.19], [4.421, 3.953, 5.981], [2.422, 8.967, 8.558], [3.701, 4.204, 7.794], [0.401, 2.728, 5.091], [0.208, 3.138, 3.551], [0.146, 6.547, 6.839], [7.215, 1.918, 3.631], [6.237, 9.112, 4.418], [0.746, 8.102, 8.45], [4.952, 5.255, 0.246], [6.812, 3.698, 2.357], [5.917, 5.621, 5.757], [6.686, 1.017, 5.582], [4.79, 5.047, 4.381], [8.523, 7.323, 2.233], [6.564, 2.082, 6.927], [2.631, 7.861, 2.22], [3.176, 3.477, 4.857], [2.131, 8.251, 3.78], [3.067, 5.389, 5.398], [0.36, 4.622, 1.907], [5.932, 6.56, 4.305], [0.02, 4.123, 8.91], [4.591, 8.005, 5.293], [4.647, 6.399, 8.323], [1.788, 8.623, 1.294], [5.497, 3.018, 7.922], [9.063, 4.29, 5.145], [6.738, 7.047, 5.748], [7.666, 8.653, 1.147], [8.156, 5.637, 6.504], [3.02, 0.157, 0.723], [4.44, 1.886, 9.197], [0.909, 5.556, 0.791], [7.84, 3.456, 4.969], [6.335, 6.343, 8.197], [3.52, 1.424, 2.195], [2.256, 4.875, 6.803], [6.47, 7.519, 0.625], [3.544, 2.202, 6.665], [8.625, 7.38, 9.209], [8.197, 2.21, 2.849], [4.917, 8.542, 3.651], [7.876, 6.31, 1.514], [4.388, 6.669, 4.052], [3.667, 2.476, 3.549], [1.0, 5.769, 8.315], [8.312, 2.577, 7.429], [7.228, 7.302, 3.463], [3.629, 7.252, 1.207], [8.325, 1.632, 5.401], [5.216, 2.531, 1.939]]}}, "run_times": ["melt and quenches on learned NEPs in LAMMPS, and an anneal on PET-MAD-S 1.6, 6 runs (147 to 148 atoms): 5,894 to 9,495 s each on 4 vCPUs (AMD EPYC, Intel Xeon).", "r²SCAN+rVV10 relaxation in VASP, 6 runs (147 to 148 atoms): 418 to 875 s each on 16 vCPUs (AMD EPYC, Intel Xeon).", "r²SCAN response to a field in VASP (148 atoms): 528 s on 16 vCPUs (Intel Xeon).", "r²SCAN+rVV10 force constants in VASP (148 atoms): 460 s on 16 vCPUs (AMD EPYC).", "r²SCAN+rVV10 elastic constants in VASP, 6 runs (147 to 148 atoms): 495 to 913 s each on 16 vCPUs (AMD EPYC, Intel Xeon).", "HSE06 levels in VASP, 4 runs (147 to 148 atoms): 58 to 386 s each on 16 vCPUs (AMD EPYC).", "r²SCAN optical spectrum in VASP, 4 runs (147 to 148 atoms): 397 to 686 s each on 16 vCPUs (AMD EPYC, Intel Xeon).", "r²SCAN response to a field in VASP, with no result, 3 runs: 86 to 2,700 s each on 16 vCPUs (AMD EPYC, Intel Xeon)."]}